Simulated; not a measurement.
{"material": "ZrO2 with Sr on 6.25% of the cation sites and Ta on 12.5% of the cation sites, stress-free", "series": ["Fluorite oxides with 2 Sr on cation sites and 4 Ta on cation sites, in a cell of 32 formula units, stress-free: the host changes", "ZrO2 with 2 X on cation sites and 4 Ta on cation sites, in a cell of 32 formula units, stress-free: the element X changes", "ZrO2 with n Sr on cation sites and 2n Ta on cation sites, in a cell of 32 formula units, stress-free: the number n changes"], "method": "Plane-wave PAW DFT in our DFT code, with static nuclei, in a neutral periodic cell of 32 formula units, Zr26Ta4Sr2O64. Structures were searched with the learned potential PET-MAD, which also proposed the steps, and relaxed on r²SCAN+rVV10's forces at the k-point (¼, ¼, ¼). Values in r²SCAN, PBEsol and LDA are each relaxed again in that functional, on its own lattice, and HSE06's are single points on the r²SCAN+rVV10 structures. Energies, gaps and charges are taken on four k-points that include Γ, after a search for lower electronic states, which also tries spin in the main method, and in the others if the gap is narrow. A gap is between the last filled and the first empty level there, a defect's included. The smooth cutoff is centred at 570 eV, or 510 eV in HSE06. The cell's edges are free and its angles held. The polar phase's long axis is a, its polar and spacer layers alternate along b, and its polar axis is c. Space groups are those of the pure oxides. The starting state was tested for a plateau by relaxing its atoms further, towards 0.001 eV/Å, and then its cell if they moved, and any fall of over 0.5 meV per formula unit was kept. The reversed states and any minimum on a route weren't tested so. The cations are in one fixed quasi-random arrangement. Coordinations are Hoppe's effective ones, with their weighted bond lengths. The dopants' and vacancies' sites aren't searched again in the reversed state, so it can differ in energy. Uniform reversal is a climbing elastic band on which the rows of anions along c are held in step, as is the ions' net shift along a and b. The atoms are otherwise free. A barrier is its top over the starting state. That top wasn't tested for a second unstable direction, so a lower way may lie beside it. The polarisation is half the charge that a reversal moves along c, by Berry phases. Those phases, and the images' and the reversed state's energies, are at (¼, ¼, ¼). The steepest slope is the field along c at which the band's own path would run downhill throughout. Nothing is relaxed in a field, so it only estimates the intrinsic coercive field. Real films switch by nuclei and moving walls, at lower fields. The free path holds no atoms, and its barrier depends on the cell's size. It was searched with PET-MAD, on which its way between the saddles rests. The other methods have only the saddle that is highest in the main one.", "known_errors": ["The checks against measurements give mean differences, for r²SCAN+rVV10 unless another method is named. Our marks were set beforehand. A value's is in brackets, and changes between compositions or stresses have to be within 50% of their size, with 80% going the right way.", "The polarisation by the tetragonal route, against spontaneous ones inferred from Y-doped HfO2 films: 12% off on 3 values (mark 20%). This met our marks.", "That polarisation, against √3 times the remanent one of (111) HfO2 films with Ce, Y or Zr: 2.1 times as large on 5 values (mark 20%); the changes are 46% off; 2 of 2 go the right way. This missed our marks. A remanent value counts only the part of a film that is polar and switches.", "The steepest slope of a uniform reversal's energy against its polarisation, on the route where it's least, against the coercive fields along c of (111) HfO2 films with Ce, Y or Zr: 7.7 times as large on 5 values (mark 50%). This missed our marks. Films switch by nuclei and moving walls.", "Barriers have no measured values. Other dopants weren't checked, nor the effects of vacancies or strain.", "VASP's r²SCAN+rVV10 differs by 4% on 22 barriers (of 74 meV per formula unit on average).", "In undoped crystals, on 24 barriers (of 106 meV per formula unit on average), the differences from the RPA are 5% for r²SCAN+rVV10, 7% for r²SCAN, 5% for PBEsol, 9% for LDA and 12% for HSE06.", "The free path is searched twice, the second time harder, and the lower sound one is kept. ", "Our DFT code warns that the Berry phases' mesh is coarse, but 2×2×4 k-points changed 15 polarisations by 0.3% at most.", "Another quasi-random arrangement of the dopants changed 48 uniform barriers by 11% on average, and 37 meV per formula unit at most."], "doubts": ["Some of these results are doubtful; see the notes after them."], "starting_state": {"r²SCAN+rVV10": {"a_b_c_A": [5.281, 5.069, 5.121], "volume_per_cation_site_A3": 34.27, "by_element": {"Ta": {"coordination": 6.4, "bond_A": 2.038, "bader_charge_e": 3.03}, "Zr": {"coordination": 6.6, "bond_A": 2.142, "bader_charge_e": 2.69}, "Sr": {"coordination": 6.9, "bond_A": 2.398, "bader_charge_e": 1.59}, "O": {"coordination": 3.2, "bond_A": 2.13, "bader_charge_e": -1.33}}, "mean_anion_shifts_from_fluorite_A": {"tetragonal_along_a": 0.35, "polar_along_c": 0.255, "antipolar_along_c": 0.247}}, "gap_eV": {"r²SCAN+rVV10": 4.04, "HSE06": 5.14}}, "uniform_reversal": {"by the tetragonal structure": {"motion": "The threefold oxygens go back through their fluorite sites, and the same layers end polar.", "barrier_meV_per_formula_unit": {"r²SCAN+rVV10": 28.8, "r²SCAN": 33.1, "PBEsol": 29.1, "LDA": 27.6, "HSE06": 30.0}, "polarisation_uC_per_cm2": {"r²SCAN+rVV10": 49.7, "r²SCAN": 46.8, "PBEsol": 50.6, "LDA": 53.2}, "steepest_slope_as_a_field_there_and_back_MV_per_cm": {"r²SCAN+rVV10": [9.5, 8.7], "r²SCAN": [11.9, 6.8], "PBEsol": [9.4, 9.1], "LDA": [8.8, 10.1]}, "reversed_state's_energy_meV_per_formula_unit": {"r²SCAN+rVV10": -13.7, "r²SCAN": -12.9, "PBEsol": -11.9, "LDA": -11.6}, "r²SCAN+rVV10": {"tetragonal_minimum": "a distorted one, in which only 69% of the Hf and Zr that could have eight bonds keep them", "anions'_mean_travel_against_the_cations_A": 0.541, "effective_charge_of_an_anion_over_that_travel_e": -1.97, "images": {"charge_switched_uC_per_cm2": [0.0, 6.1, 12.0, 17.6, 22.2, 32.8, 42.2, 51.5, 62.5, 72.7, 82.0, 90.9, 99.5], "energy_meV_per_formula_unit": [0.0, 5.6, 17.4, 26.3, 28.8, 19.8, 13.6, 21.4, 27.1, 23.3, 8.7, -6.6, -13.7], "largest_force_left_eV_per_A": 0.04}}, "top": {"r²SCAN+rVV10": {"a_b_c_A": [5.261, 5.096, 5.114], "volume_per_cation_site_A3": 34.28, "by_element": {"Ta": {"coordination": 5.6, "bond_A": 2.002, "bader_charge_e": 3.02}, "Zr": {"coordination": 6.3, "bond_A": 2.137, "bader_charge_e": 2.69}, "Sr": {"coordination": 7.6, "bond_A": 2.429, "bader_charge_e": 1.59}, "O": {"coordination": 3.0, "bond_A": 2.121, "bader_charge_e": -1.33}}, "mean_anion_shifts_from_fluorite_A": {"tetragonal_along_a": 0.308, "polar_along_c": 0.127, "antipolar_along_c": 0.083}}, "gap_eV": {"r²SCAN+rVV10": 4.08, "HSE06": 5.2}}}, "with the layers changing roles": {"motion": "The spacer layers turn polar as the polar ones turn into spacers. Halfway is the Pbcn structure, or the tetragonal one where the antipolar shift vanishes.", "barrier_meV_per_formula_unit": {"r²SCAN+rVV10": 59.9, "r²SCAN": 36.2, "HSE06": 26.2}, "HSE06_along_the_band": {"about": "The r²SCAN+rVV10 top is image 6, where the start is 0. HSE06 was run on each inner image whose r²SCAN+rVV10 energy over the start is positive and exceeds 80% of HSE06's at that top, and its highest counts as its top. Its own path wasn't relaxed.", "energy_by_image_meV_per_formula_unit": {"2": 15.1, "3": 25.2, "4": 26.2, "5": 19.2, "6": 14.1, "7": 16.4, "8": 19.7, "9": 19.8, "10": 14.9, "11": 7.2}}, "another_way": "In r²SCAN+rVV10 this band keeps an antipolar shift halfway, as the Pbcn structure does. A second band to the same state, begun by the tetragonal structure, has a barrier of 33.8 meV per formula unit. So this route's other values aren't for the lowest way to that state.", "polarisation_uC_per_cm2": {"r²SCAN+rVV10": 49.1, "r²SCAN": 44.1, "PBEsol": 49.9, "LDA": 51.6}, "steepest_slope_as_a_field_there_and_back_MV_per_cm": {"r²SCAN+rVV10": [7.2, 8.5], "r²SCAN": [5.3, 6.2]}, "reversed_state's_energy_meV_per_formula_unit": {"r²SCAN+rVV10": 4.9, "r²SCAN": 4.7, "PBEsol": 4.4, "LDA": 4.9}, "no_field": "In PBEsol and LDA the band takes another way, or is too irregular for one.", "antipolar_shift_near_halfway_A": {"r²SCAN+rVV10": 0.25, "r²SCAN": 0.25, "PBEsol": 0.04, "LDA": 0.02}, "r²SCAN+rVV10": {"anions'_mean_travel_against_the_cations_A": 0.528, "effective_charge_of_an_anion_over_that_travel_e": -1.99, "images": {"charge_switched_uC_per_cm2": [0.0, 10.4, 23.0, 35.9, 45.7, 53.3, 53.6, 57.9, 63.0, 70.0, 79.1, 89.0, 98.3], "energy_meV_per_formula_unit": [0.0, 8.5, 27.3, 45.4, 56.8, 59.5, 60.0, 58.5, 54.8, 45.6, 30.1, 13.0, 4.9], "largest_force_left_eV_per_A": 0.07}}, "top": {"r²SCAN+rVV10": {"a_b_c_A": [5.588, 5.038, 5.177], "volume_per_cation_site_A3": 36.44, "by_element": {"Ta": {"coordination": 5.6, "bond_A": 1.986, "bader_charge_e": 3.04}, "Zr": {"coordination": 5.7, "bond_A": 2.097, "bader_charge_e": 2.69}, "Sr": {"coordination": 6.5, "bond_A": 2.415, "bader_charge_e": 1.61}, "O": {"coordination": 2.7, "bond_A": 2.081, "bader_charge_e": -1.33}}, "mean_anion_shifts_from_fluorite_A": {"tetragonal_along_a": 0.489, "polar_along_c": -0.034, "antipolar_along_c": 0.307}}, "gap_eV": {"r²SCAN+rVV10": 4.21, "HSE06": 5.33}}}, "across the cation planes": {"motion": "The threefold oxygens go on through a plane of cations, by the Pbcm structure. That moves charge the opposite way to the other two routes.", "barrier_meV_per_formula_unit": {"r²SCAN+rVV10": 133.3, "r²SCAN": 146.1, "PBEsol": 135.6, "LDA": 132.4, "HSE06": 164.9}, "polarisation_uC_per_cm2": {"r²SCAN+rVV10": 73.2, "r²SCAN": 74.8, "PBEsol": 72.4, "LDA": 72.4}, "steepest_slope_as_a_field_there_and_back_MV_per_cm": {"r²SCAN+rVV10": [12.7, 13.5], "r²SCAN": [13.4, 14.6], "PBEsol": [13.5, 14.5], "LDA": [13.6, 14.5]}, "reversed_state's_energy_meV_per_formula_unit": {"r²SCAN+rVV10": 2.1, "r²SCAN": 2.3, "PBEsol": 1.6, "LDA": 0.9}, "r²SCAN+rVV10": {"anions'_mean_travel_against_the_cations_A": 0.781, "effective_charge_of_an_anion_over_that_travel_e": -2.0, "images": {"charge_switched_uC_per_cm2": [0.0, 7.6, 16.9, 27.7, 40.1, 55.9, 73.2, 92.1, 108.4, 121.2, 131.3, 139.1, 146.4], "energy_meV_per_formula_unit": [0.0, 7.8, 23.9, 51.2, 84.4, 121.4, 133.3, 120.8, 84.1, 47.9, 25.4, 10.3, 2.1], "largest_force_left_eV_per_A": 0.06}}, "top": {"r²SCAN+rVV10": {"a_b_c_A": [5.305, 4.998, 5.045], "volume_per_cation_site_A3": 33.45, "by_element": {"Ta": {"coordination": 6.0, "bond_A": 2.023, "bader_charge_e": 3.01}, "Zr": {"coordination": 6.2, "bond_A": 2.131, "bader_charge_e": 2.67}, "Sr": {"coordination": 6.9, "bond_A": 2.425, "bader_charge_e": 1.58}, "O": {"coordination": 3.0, "bond_A": 2.108, "bader_charge_e": -1.32}}, "mean_anion_shifts_from_fluorite_A": {"tetragonal_along_a": 0.375, "polar_along_c": 0.632, "antipolar_along_c": 0.63}}, "gap_eV": {"r²SCAN+rVV10": 3.65, "HSE06": 4.72}}}}, "easiest_uniform_route": {"r²SCAN+rVV10": "by the tetragonal structure", "HSE06": "with the layers changing roles", "note": "r²SCAN+rVV10 counts the second band with the layers changing roles. The other methods have only the first bands."}, "lowest_free_path_found": {"search": "PET-MAD relaxed 14 paths, towards 3 reversed states. The one that was kept, by its r²SCAN+rVV10 top, began as the route by the tetragonal structure, taken as a moving front. It has 2 high summits in PET-MAD, of which r²SCAN+rVV10 refined 1. No path began from the second, lower band with the layers changing roles, which might have led to a lower one.", "barrier_meV_per_formula_unit": {"r²SCAN+rVV10": 15.9, "r²SCAN": 17.0, "PBEsol": 16.8, "HSE06": 21.4}, "note": "Its rows of oxygen are in step at its top, as at a saddle of uniform reversal, though a single atom can lead the motion there. That top is lower than the bands above found.", "r²SCAN+rVV10": {"barrier_eV_per_cell": 0.51, "rows_of_oxygen_at_the_top": {"under a fifth of the way": 0, "on their way": 8, "over four fifths of the way": 0}}, "top": {"r²SCAN+rVV10": {"a_b_c_A": [5.23, 5.1, 5.112], "volume_per_cation_site_A3": 34.09, "by_element": {"Ta": {"coordination": 5.7, "bond_A": 2.0, "bader_charge_e": 3.02}, "Zr": {"coordination": 6.4, "bond_A": 2.145, "bader_charge_e": 2.69}, "Sr": {"coordination": 7.8, "bond_A": 2.429, "bader_charge_e": 1.59}, "O": {"coordination": 3.1, "bond_A": 2.129, "bader_charge_e": -1.33}}, "mean_anion_shifts_from_fluorite_A": {"tetragonal_along_a": 0.278, "polar_along_c": 0.047, "antipolar_along_c": -0.013}}, "gap_eV": {"r²SCAN+rVV10": 4.06, "HSE06": 5.18}}}, "changes": {"from": "ZrO2, stress-free", "the barrier to uniform reversal by the tetragonal structure, in meV per formula unit": {"r²SCAN+rVV10": -13.4, "r²SCAN": -7.7, "PBEsol": -12.4, "LDA": -11.4, "HSE06": -11.1, "methods_agree_on_the_sign": "yes"}, "the barrier to uniform reversal with the layers changing roles, in meV per formula unit": {"r²SCAN+rVV10": -49.2, "r²SCAN": -43.0, "HSE06": -33.3, "methods_agree_on_the_sign": "yes among these, but there is no value in PBEsol and LDA", "note": "The other case's record lists a doubt on this."}, "the barrier to uniform reversal across the cation planes, in meV per formula unit": {"r²SCAN+rVV10": 4.2, "r²SCAN": 3.7, "PBEsol": 0.8, "LDA": 1.7, "HSE06": 1.1, "methods_agree_on_the_sign": "too close to tell"}, "the barrier on the lowest free path found, in meV per formula unit": {"r²SCAN+rVV10": -26.3, "r²SCAN": -23.8, "PBEsol": -24.8, "HSE06": -19.5, "methods_agree_on_the_sign": "yes among these, but there is no value in LDA"}, "the polarisation that reverses by the tetragonal structure, in μC/cm²": {"r²SCAN+rVV10": -4.0, "r²SCAN": -4.9, "PBEsol": -3.9, "LDA": -3.2, "methods_agree_on_the_sign": "yes"}, "the polarisation that reverses across the cation planes, in μC/cm²": {"r²SCAN+rVV10": 6.7, "r²SCAN": 7.0, "PBEsol": 6.2, "LDA": 6.3, "methods_agree_on_the_sign": "yes"}}, "r²SCAN+rVV10_structure_at_the_top_by_the_tetragonal_structure": {"cell_A": [[10.523, 0.0, 0.0], [0.0, 10.193, 0.0], [0.0, 0.0, 10.229]], "fractional_positions": {"Ta": "0.0062 0.0055 0.0107; 0.5067 0.5105 0.5065; 0.4884 0.7409 0.7594; 0.7484 0.4995 0.2505", "Zr": "0.0011 0.0008 0.5080; 0.0001 0.2486 0.2643; 0.9878 0.2478 0.7632; 0.0101 0.5034 0.0073; 0.0043 0.4972 0.5079; 0.9955 0.7462 0.2557; 0.9964 0.7440 0.7546; 0.2484 0.0076 0.2580; 0.2461 0.9987 0.7557; 0.2608 0.2447 0.0106; 0.2500 0.2378 0.5095; 0.2405 0.4925 0.7630; 0.2589 0.7489 0.0123; 0.2458 0.7505 0.5046; 0.5119 0.0078 0.0097; 0.5118 0.0058 0.5045; 0.4850 0.2458 0.7498; 0.4918 0.4970 0.0045; 0.4935 0.7520 0.2652; 0.7447 0.0017 0.2597; 0.7410 0.0084 0.7601; 0.7488 0.2561 0.0037; 0.7555 0.2460 0.5020; 0.7440 0.5037 0.7596; 0.7539 0.7490 0.0137; 0.7596 0.7440 0.5082", "Sr": "0.2482 0.5016 0.2635; 0.4999 0.2573 0.2589", "O": "0.1486 0.1404 0.1418; 0.1056 0.1196 0.3881; 0.1400 0.1295 0.6437; 0.0946 0.1242 0.8943; 0.0807 0.3839 0.1492; 0.1378 0.3657 0.4172; 0.0745 0.3949 0.6689; 0.1533 0.3799 0.9073; 0.1293 0.6501 0.1212; 0.0938 0.6333 0.3906; 0.1528 0.6250 0.6311; 0.1010 0.6245 0.8742; 0.0846 0.9006 0.1434; 0.1534 0.8769 0.3859; 0.0936 0.8794 0.6413; 0.1688 0.8883 0.9018; 0.3854 0.1034 0.1232; 0.3543 0.1202 0.3887; 0.3939 0.1015 0.6346; 0.3506 0.1233 0.8755; 0.3609 0.3724 0.1144; 0.4028 0.3829 0.4338; 0.3185 0.3383 0.6651; 0.4031 0.3769 0.8788; 0.4099 0.6319 0.1275; 0.3699 0.6339 0.4062; 0.4114 0.5977 0.6497; 0.3494 0.6273 0.8789; 0.3340 0.8550 0.1631; 0.4060 0.8749 0.4075; 0.3354 0.8366 0.6690; 0.4272 0.8604 0.9016; 0.6591 0.1275 0.1269; 0.6228 0.1243 0.3936; 0.6432 0.1366 0.6384; 0.5988 0.1410 0.8845; 0.6157 0.4155 0.1375; 0.6610 0.4006 0.3980; 0.5791 0.3944 0.6418; 0.6508 0.3917 0.8929; 0.6618 0.6504 0.1651; 0.6035 0.6339 0.4011; 0.6450 0.6427 0.6488; 0.5946 0.6488 0.8943; 0.5862 0.8960 0.1627; 0.6597 0.8822 0.4086; 0.5767 0.8861 0.6725; 0.6787 0.9029 0.9192; 0.9074 0.1091 0.1347; 0.8608 0.1180 0.3855; 0.8925 0.1198 0.6369; 0.8506 0.1224 0.8894; 0.8362 0.3551 0.1618; 0.8989 0.3663 0.3982; 0.8311 0.3646 0.6502; 0.8986 0.3718 0.9002; 0.8911 0.6025 0.1398; 0.8465 0.6152 0.3796; 0.8966 0.6210 0.6320; 0.8495 0.6291 0.8829; 0.8415 0.8569 0.1581; 0.9078 0.8596 0.4058; 0.8366 0.8656 0.6581; 0.9263 0.8708 0.9102"}}, "notes_on_the_results": {"doubts": ["The free path reaches the same state as the route by the tetragonal structure over a lower top whose rows are also in step, so that band's barrier may be only an upper bound. The rest of the free path needn't be uniform, though.", "In PBEsol the band with the layers changing roles settled on another way than in r²SCAN+rVV10, so its top (34.1 meV per formula unit) isn't counted as this route's barrier.", "In LDA the band with the layers changing roles settled on another way than in r²SCAN+rVV10, so its top (32.7 meV per formula unit) isn't counted as this route's barrier.", "In r²SCAN+rVV10 the band with the layers changing roles turns sharply at its highest image, which thus wasn't climbing when the band ended. So that barrier is only that image's height, and may be no saddle's.", "In LDA no saddle was found near the free path's top, so it has no value there."]}, "run_times": ["tighter r²SCAN+rVV10 relaxations of the phases in our DFT code, 13 runs (96 atoms): 48 to 278 s each on 8 vCPUs (AMD EPYC 9755).", "one route's r²SCAN+rVV10 relaxations and elastic bands in our DFT code, with starts and steps from PET-MAD, 5 runs (96 atoms): 620 to 1,193 s each on 8 vCPUs (AMD EPYC 9755).", "a search for paths with PET-MAD, and its r²SCAN+rVV10 saddles in our DFT code, 2 runs (96 atoms): 1,411 to 1,955 s each on 16 vCPUs (AMD EPYC 9755).", "r²SCAN+rVV10 single points in our DFT code, with a search for lower electronic states and Bader charges (96 atoms): 1,869 s on 8 vCPUs (AMD EPYC 9755).", "the phases, bands and saddle relaxed again in r²SCAN, in our DFT code, with steps from PET-MAD (96 atoms): 2,911 s on 8 vCPUs (AMD EPYC 9755).", "tighter r²SCAN relaxations of the phases in our DFT code (96 atoms): 239 s on 8 vCPUs (AMD EPYC 9755).", "r²SCAN single points in our DFT code, with a search for lower electronic states (96 atoms): 703 s on 8 vCPUs (AMD EPYC 9755).", "the phases, bands and saddle relaxed again in PBEsol, in our DFT code, with steps from PET-MAD (96 atoms): 2,389 s on 8 vCPUs (AMD EPYC 9755).", "tighter PBEsol relaxations of the phases in our DFT code (96 atoms): 186 s on 8 vCPUs (AMD EPYC 9755).", "PBEsol single points in our DFT code, with a search for lower electronic states (96 atoms): 204 s on 8 vCPUs (AMD EPYC 9755).", "the phases, bands and saddle relaxed again in LDA, in our DFT code, with steps from PET-MAD (96 atoms): 2,654 s on 8 vCPUs (AMD EPYC 9755).", "tighter LDA relaxations of the phases in our DFT code (96 atoms): 128 s on 8 vCPUs (AMD EPYC 9755).", "LDA single points in our DFT code, with a search for lower electronic states (96 atoms): 181 s on 8 vCPUs (AMD EPYC 9755).", "HSE06 single points in our DFT code, with a search for lower electronic states, 2 runs (96 atoms): 62 to 83 s each on one H100.", "r²SCAN+rVV10 single points in our DFT code, with a search for lower electronic states and Berry phases (96 atoms): 2,300 s on 8 vCPUs (AMD EPYC 9755).", "r²SCAN single points in our DFT code, with a search for lower electronic states and Berry phases (96 atoms): 2,687 s on 8 vCPUs (AMD EPYC 9755).", "PBEsol single points in our DFT code, with a search for lower electronic states and Berry phases (96 atoms): 698 s on 8 vCPUs (AMD EPYC 9755).", "LDA single points in our DFT code, with a search for lower electronic states and Berry phases (96 atoms): 675 s on 8 vCPUs (AMD EPYC 9755).", "r²SCAN+rVV10 single points in our DFT code, with a search for lower electronic states, 3 runs (96 atoms): 185 to 215 s each on 8 vCPUs (AMD EPYC 9755)."]}